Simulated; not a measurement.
{"material": "amorphous SiO₂/largely crystalline HfO₂ with an oxide layer of 75% Al and 25% Ac", "family": "dipole layers between amorphous silica and largely crystalline hafnia", "design": {"dopant": "Ac", "codopant": "Al", "share": 75}, "added_cations_1e14_per_cm2": {"Ac": 1.81, "Al": 5.44}, "method": "Learned potentials made this structure. NEP89 quenched the two films, and PET-MAD relaxed them, and then, with every mass set to 25 u, melted the middle of the stack at 5000 K, held it at 3200 K for 4.5 ps, cooled it to 1400 K in 9 ps and then to 100 K, and relaxed it. r²SCAN at 500 eV (PAW, Γ point, dipole correction) then relaxed it for up to 12 steps, towards 0.12 eV/Å. Atoms tagged 0 stayed where the potentials put them, and those tagged 2 moved as one body. The undoped stacks' and crystalline oxides' values were calculated beforehand in the DFT code, with the same PAW files. A threshold shift is the vacuum step of a blank, which is the same stack with a layer of HfO₂, less this stack's.", "check_against_measurements": "This method missed its check: for six elements, differences between mean shifts were 0.32 V off, where 0.25 was allowed and predicting no change gives 0.44. That supports a large change's direction, and not its size. The other quantities are unchecked. No measured shift was compared for Ac. Measured with Al alone, in other stacks: +40 mV for each 10¹⁴/cm² (Suarez-Segovia et al., IEEE Electron Device Letters), and +0.12 V for 0.56 nm of its oxide (Zheng et al., IEEE Transactions on Electron Devices, 2022).", "limits": "There is no silicon channel, gate metal or fixed charge, and the layer was put at the interface by hand. The potentials have no explicit long-range electrostatics. PET-MAD's energies favour large dipoles more than r²SCAN's do, so it probably exaggerates differences between layers. The slab's free faces can set its gap. The melt's height is fixed by an assumed volume for each oxide, which the added thickness mostly repeats.", "note": "This is one small glass. Its step scatters from glass to glass by 0.6 to 1.2 V, depending on the layer, so only the mean of many is a prediction. A state's shares are as the DFT code divides it among the atoms, and another division would give other shares.", "zero_of_the_shifts": "The blank only adds HfO₂ to HfO₂, which should shift nothing, yet its vacuum step lies 0.26 ± 0.05 V from that of the stack with no layer, for an unknown cause. So the zero of these shifts is unsure by about that much, and those from the blank were mostly more negative than the measured ones. This layer's mean shift is negative from the blank and positive from the stack with no layer, so the calculation doesn't show which way it moves a threshold.", "threshold_shift_of_all_cells_V": {"mean": -0.082, "standard_error": 0.082, "cells": 128, "mean_from_the_stack_with_no_layer": 0.183}, "r2SCAN": {"vacuum_step_hafnia_less_silica_eV": -0.804, "slab_gap_eV": 4.219, "highest_filled_state_shares": {"O": 0.95, "Si": 0.0, "Hf": 0.04, "Al": 0.0, "Ac": 0.0}, "lowest_empty_state_shares": {"O": 0.45, "Si": 0.0, "Hf": 0.55, "Al": 0.0, "Ac": 0.0}, "threshold_shift_V": -0.212, "largest_force_left_eV_per_angstrom": 0.099, "dopants": {"Ac": {"effective_coordination_number": 5.6, "oxygen_bond_angstrom": 2.542, "share_of_its_oxygens_on_Si": 0.62, "share_of_its_oxygens_on_Hf": 0.46}, "Al": {"effective_coordination_number": 4.25, "oxygen_bond_angstrom": 1.82, "share_of_its_oxygens_on_Si": 0.47, "share_of_its_oxygens_on_Hf": 0.47}}, "Si_O_Si_bridges": 42, "oxygens_on_one_Si": 12, "O_O_bonds": 0}, "structure_from_the_learned_potentials": {"cell_angstrom": [10.5, 10.5, 29.0], "elements": "O Si O O O Si Si Si Si O O Si O O O O Si O O O O O O Si O Si O O O O O Si O O O O Si O O Si O O Si O Si Si O O O Si Si Si Si O Si Si O Si O O O Si Si O O O O O O O O O O Hf O O O Hf Hf Hf O O O Hf O O O O Hf Hf Hf Hf O Hf Hf O O O O O Hf Hf O O O Hf Hf Hf O O O O O O O Hf O O O O O O O Hf O O Hf Hf Hf O O Hf O O O O Hf O O O O O O Hf Al O Al Ac O O Al O O O Al Al O O Al O O O Ac O", "tags": "10011101111111000001100011010111011110101011100001010001110100000111000122221112212121111111212211222121222122221112111221121212211122112211221211111111111111111111", "positions_angstrom": [[3.535, 3.446, 10.869], [4.524, 10.298, 5.923], [1.972, 4.996, 6.469], [3.033, 10.303, 9.856], [1.089, 3.453, 15.272], [3.169, 4.802, 10.076], [3.104, 3.962, 7.039], [0.022, 7.454, 16.679], [5.57, 9.042, 11.371], [10.011, 6.751, 10.602], [1.362, 8.205, 16.202], [0.372, 0.286, 13.11], [4.046, 9.498, 12.008], [7.311, 4.682, 11.02], [4.598, 0.019, 7.561], [3.506, 0.895, 5.26], [0.924, 6.164, 6.934], [7.426, 4.479, 6.316], [9.435, 8.549, 8.633], [0.403, 5.938, 16.11], [8.322, 8.419, 11.068], [1.912, 10.171, 6.864], [0.801, 6.593, 8.503], [9.848, 1.529, 6.267], [0.634, 10.265, 14.584], [7.516, 8.202, 16.044], [3.828, 8.836, 5.699], [6.721, 10.129, 11.762], [4.62, 3.964, 6.372], [0.742, 1.891, 13.099], [1.922, 7.976, 10.707], [8.811, 7.522, 9.797], [3.237, 8.404, 8.217], [4.989, 4.727, 12.538], [6.776, 7.651, 17.428], [3.977, 6.893, 13.526], [2.538, 9.429, 11.13], [7.57, 10.186, 7.516], [4.514, 1.843, 12.735], [2.565, 8.672, 6.743], [9.372, 0.007, 12.475], [9.697, 3.078, 6.674], [4.045, 3.334, 12.405], [5.776, 7.483, 11.888], [4.592, 6.311, 12.148], [2.15, 1.126, 6.143], [9.974, 0.565, 7.58], [9.91, 5.659, 6.55], [6.497, 2.114, 6.903], [1.038, 6.701, 10.089], [7.138, 0.727, 6.333], [8.315, 10.015, 11.331], [8.919, 4.444, 7.022], [8.658, 4.427, 8.64], [4.135, 9.626, 8.846], [7.336, 4.94, 9.45], [5.357, 9.091, 9.763], [1.777, 2.6, 14.122], [6.092, 4.233, 8.518], [1.498, 10.167, 12.078], [2.488, 2.455, 7.039], [8.942, 10.105, 8.398], [6.124, 3.7, 6.975], [1.508, 7.546, 6.26], [8.492, 1.073, 5.488], [4.036, 6.088, 10.642], [8.668, 0.219, 9.908], [7.595, 6.606, 9.266], [3.309, 4.565, 8.504], [6.03, 0.002, 5.387], [0.724, 1.404, 5.41], [1.686, 5.294, 10.536], [3.597, 2.731, 21.922], [5.347, 3.847, 22.204], [0.1, 5.257, 21.722], [5.34, 5.218, 23.672], [3.652, 8.489, 18.396], [6.369, 1.047, 19.798], [7.207, 4.691, 19.319], [7.1, 1.264, 23.313], [7.098, 0.008, 21.731], [10.03, 9.99, 17.559], [1.846, 10.468, 23.685], [6.836, 3.554, 16.32], [7.095, 7.981, 21.914], [5.414, 9.437, 20.154], [8.556, 4.218, 15.002], [1.908, 9.07, 20.114], [0.021, 9.858, 19.452], [3.216, 10.332, 19.07], [10.29, 5.919, 19.631], [3.716, 3.722, 19.031], [3.586, 5.258, 21.722], [9.968, 4.136, 16.443], [8.851, 3.846, 22.206], [8.844, 5.221, 23.674], [2.83, 0.208, 17.006], [5.444, 3.801, 20.114], [8.853, 10.468, 23.683], [5.348, 10.469, 23.686], [5.345, 9.099, 22.214], [3.348, 7.183, 19.818], [3.594, 0.007, 21.73], [5.532, 6.768, 19.496], [0.1, 2.731, 21.924], [3.591, 6.509, 23.307], [1.848, 3.848, 22.21], [0.198, 2.624, 19.323], [0.099, 0.009, 21.726], [0.094, 7.983, 21.917], [5.351, 2.411, 23.733], [1.84, 7.662, 23.737], [9.047, 3.942, 20.095], [3.353, 9.362, 14.587], [4.476, 1.455, 19.16], [3.599, 1.262, 23.313], [5.806, 4.798, 17.692], [1.612, 6.462, 20.118], [3.261, 3.217, 17.143], [1.85, 2.411, 23.74], [5.345, 7.659, 23.735], [8.838, 8.952, 20.161], [7.162, 10.229, 18.595], [7.092, 6.512, 23.302], [0.367, 4.537, 18.333], [7.09, 5.257, 21.718], [7.046, 8.238, 19.441], [8.846, 9.099, 22.21], [0.1, 1.26, 23.314], [10.08, 2.32, 17.395], [8.216, 6.446, 19.569], [8.605, 0.847, 17.514], [7.102, 2.732, 21.919], [8.841, 7.661, 23.734], [7.535, 9.825, 16.115], [2.009, 3.508, 20.046], [1.843, 9.099, 22.21], [3.593, 7.982, 21.923], [10.407, 7.48, 18.296], [3.513, 5.675, 18.333], [1.844, 5.219, 23.684], [8.849, 2.412, 23.74], [7.823, 1.76, 15.792], [0.093, 6.513, 23.307], [6.521, 0.596, 15.411], [6.621, 7.684, 14.771], [1.97, 9.73, 15.656], [7.415, 5.411, 13.378], [9.053, 7.689, 15.95], [5.926, 4.51, 14.922], [3.628, 1.676, 16.401], [4.446, 7.098, 16.156], [1.456, 0.942, 19.255], [9.34, 1.09, 19.549], [4.085, 0.317, 13.652], [5.218, 6.533, 17.681], [7.157, 2.368, 18.51], [8.265, 4.54, 17.507], [4.758, 8.136, 14.724], [5.6, 10.17, 14.265], [2.78, 3.714, 13.417], [5.348, 1.729, 16.124], [2.826, 5.438, 15.77], [2.869, 1.481, 14.719]]}, "structure_after_r2SCAN": {"cell_angstrom": [10.5, 10.5, 29.0], "elements": "O Si O O O Si Si Si Si O O Si O O O O Si O O O O O O Si O Si O O O O O Si O O O O Si O O Si O O Si O Si Si O O O Si Si Si Si O Si Si O Si O O O Si Si O O O O O O O O O O Hf O O O Hf Hf Hf O O O Hf O O O O Hf Hf Hf Hf O Hf Hf O O O O O Hf Hf O O O Hf Hf Hf O O O O O O O Hf O O O O O O O Hf O O Hf Hf Hf O O Hf O O O O Hf O O O O O O Hf Al O Al Ac O O Al O O O Al Al O O Al O O O Ac O", "tags": "10011101111111000001100011010111011110101011100001010001110100000111000122221112212121111111212211222121222122221112111221121212211122112211221211111111111111111111", "positions_angstrom": [[3.448, 3.364, 10.827], [4.524, 10.298, 5.923], [1.972, 4.996, 6.469], [2.993, 10.291, 9.822], [0.929, 3.299, 15.158], [3.089, 4.739, 10.07], [3.104, 3.962, 7.039], [-0.195, 7.221, 16.499], [5.492, 8.988, 11.375], [9.952, 6.721, 10.571], [1.13, 7.992, 16.011], [0.26, 0.218, 13.024], [3.945, 9.427, 11.954], [7.27, 4.702, 10.982], [4.598, 0.019, 7.561], [3.506, 0.895, 5.26], [0.924, 6.164, 6.934], [7.426, 4.479, 6.316], [9.435, 8.549, 8.633], [0.172, 5.712, 15.937], [8.235, 8.398, 11.004], [1.912, 10.171, 6.864], [0.801, 6.593, 8.503], [9.848, 1.529, 6.267], [0.486, 10.182, 14.496], [7.313, 7.983, 15.92], [3.828, 8.836, 5.699], [6.634, 10.092, 11.743], [4.62, 3.964, 6.372], [0.635, 1.816, 12.967], [1.867, 7.929, 10.669], [8.772, 7.51, 9.76], [3.237, 8.404, 8.217], [4.911, 4.652, 12.449], [6.608, 7.421, 17.308], [3.81, 6.797, 13.421], [2.466, 9.389, 11.07], [7.57, 10.186, 7.516], [4.436, 1.747, 12.693], [2.565, 8.672, 6.743], [9.258, -0.042, 12.432], [9.697, 3.078, 6.674], [3.98, 3.247, 12.363], [5.683, 7.421, 11.847], [4.507, 6.24, 12.085], [2.15, 1.126, 6.143], [9.974, 0.565, 7.58], [9.91, 5.659, 6.55], [6.497, 2.114, 6.903], [0.986, 6.655, 10.09], [7.138, 0.727, 6.333], [8.212, 9.986, 11.291], [8.919, 4.444, 7.022], [8.658, 4.427, 8.64], [4.135, 9.626, 8.846], [7.322, 4.95, 9.424], [5.334, 9.066, 9.758], [1.663, 2.486, 14.014], [6.092, 4.233, 8.518], [1.393, 10.108, 11.992], [2.488, 2.455, 7.039], [8.942, 10.105, 8.398], [6.124, 3.7, 6.975], [1.508, 7.546, 6.26], [8.492, 1.073, 5.488], [3.949, 6.033, 10.588], [8.61, 0.211, 9.887], [7.57, 6.606, 9.181], [3.309, 4.565, 8.504], [6.03, 0.002, 5.387], [0.724, 1.404, 5.41], [1.6, 5.224, 10.523], [3.372, 2.501, 21.778], [5.122, 3.617, 22.059], [-0.125, 5.028, 21.577], [5.116, 4.988, 23.528], [3.424, 8.299, 18.266], [6.16, 0.841, 19.647], [6.988, 4.486, 19.182], [6.875, 1.034, 23.169], [6.873, -0.222, 21.587], [9.83, 9.762, 17.428], [1.621, 10.238, 23.541], [6.636, 3.326, 16.197], [6.87, 7.752, 21.77], [5.185, 9.242, 20.011], [8.35, 3.922, 14.922], [1.686, 8.842, 19.977], [-0.194, 9.651, 19.325], [3.01, 10.125, 18.954], [10.064, 5.697, 19.478], [3.512, 3.531, 18.89], [3.36, 5.028, 21.577], [9.774, 3.905, 16.323], [8.626, 3.616, 22.062], [8.619, 4.991, 23.529], [2.603, 0.018, 16.891], [5.232, 3.571, 19.979], [8.628, 10.239, 23.539], [5.123, 10.239, 23.542], [5.12, 8.869, 22.069], [3.106, 6.98, 19.672], [3.369, -0.223, 21.585], [5.313, 6.579, 19.362], [-0.125, 2.501, 21.78], [3.366, 6.279, 23.163], [1.623, 3.619, 22.066], [-0.011, 2.404, 19.186], [-0.126, -0.221, 21.581], [-0.132, 7.753, 21.773], [5.126, 2.181, 23.588], [1.615, 7.432, 23.592], [8.824, 3.715, 19.954], [3.162, 9.241, 14.496], [4.271, 1.244, 18.989], [3.374, 1.032, 23.169], [5.582, 4.59, 17.576], [1.376, 6.245, 19.981], [3.057, 3.013, 17.026], [1.625, 2.181, 23.596], [5.12, 7.429, 23.591], [8.635, 8.723, 20.022], [6.967, 10.009, 18.479], [6.867, 6.282, 23.158], [0.158, 4.31, 18.206], [6.865, 5.027, 21.573], [6.839, 8.025, 19.312], [8.62, 8.869, 22.065], [-0.126, 1.03, 23.169], [9.884, 2.085, 17.259], [7.997, 6.234, 19.452], [8.405, 0.618, 17.371], [6.876, 2.502, 21.775], [8.616, 7.431, 23.59], [7.336, 9.599, 16.007], [1.8, 3.286, 19.902], [1.618, 8.869, 22.066], [3.368, 7.752, 21.778], [10.172, 7.217, 18.112], [3.305, 5.49, 18.198], [1.619, 4.989, 23.539], [8.624, 2.182, 23.596], [7.62, 1.52, 15.658], [-0.132, 6.283, 23.162], [6.339, 0.367, 15.286], [6.412, 7.492, 14.658], [1.766, 9.539, 15.554], [7.306, 5.302, 13.383], [8.842, 7.464, 15.755], [5.698, 4.301, 14.846], [3.429, 1.475, 16.311], [4.262, 6.977, 16.064], [1.236, 0.716, 19.139], [9.121, 0.871, 19.408], [3.931, 0.205, 13.594], [5.014, 6.332, 17.554], [6.936, 2.137, 18.349], [8.056, 4.328, 17.386], [4.569, 8.017, 14.634], [5.424, 9.932, 14.148], [2.682, 3.611, 13.344], [5.14, 1.468, 15.993], [2.648, 5.289, 15.623], [2.726, 1.35, 14.602]]}, "run_times": ["melt and quench of 2 cells with the learned potential PET-MAD, 64 runs (164 atoms): 2,962 to 7,570 s each on 4 vCPUs (AMD EPYC).", "r²SCAN relaxation, 128 runs (164 atoms): 256 to 1,338 s each on 16 vCPUs (AMD EPYC, Intel Xeon).", "HSE06 single point, 4 runs (164 atoms): 573 to 1,251 s each on 16 vCPUs (AMD EPYC, Intel Xeon)."]}